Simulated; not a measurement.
{"formula": "Au4InGaSn2", "space_group": "Imma", "property": "optical response and colour of a metal", "method": {"name": "r²SCAN", "program": "dft", "known_error": "In our tests on 21 metals, its reflectance near 633 nm missed the measured one by 4 percentage points in the median, but by 19 to 28 in copper, TiN and AuAl₂, and in an earlier test by 38 in VN."}, "notes": ["The spectrum is that of independent particles, without local fields or spin–orbit coupling. The free electrons' damping isn't calculated, but taken as 0.1 eV. The transitions between bands are smeared by 0.1 eV, and their lifetimes, which would smooth peaks and dips, are left out.", "A reflectance is a flat surface's at normal incidence, and the colour is that of its mirror reflection in daylight. They and ε are means over polarisations. The film is free-standing and has that mean ε, and the sunlight is AM1.5G. The sphere is far smaller than the wavelength, and a value for a range is a mean over photon energy. The dip is the lowest clear local minimum from 390 to 750 nm, and its place is only rough.", "r²SCAN puts the filled d bands of Au too high, so any transitions from them begin too low, in a true metal by some tenths of an eV.", "The lowest plasmon is taken as the first energy at which ε₁ rises through zero with an ε₂ under 2, or under 5 if that zero is sharp. The strongest peak of energy loss can lie far higher. Over 8 eV ε₁ often grazes zero, so the plasmon can be many eV wide, and another zero could have counted. Its energy hasn't been tested against measurement."], "values": {"unscreened_plasma_energy_of_free_electrons_eV": 8.33, "least_unscreened_plasma_energy_over_polarisations_eV": 8.23, "polarisation_of_plasmon_and_onset": "none, as they are those of the mean ε", "lowest_plasmon_eV": 10.33, "interband_onset_eV": null, "reflectance_percent": {"450 nm": 85, "550 nm": 83, "633 nm": 81, "650 nm": 80}, "permittivity_at_633_nm": {"ε1": -28, "ε2": 22}, "dip_in_reflectance": {"wavelength_nm": 690, "reflectance_percent": 80}, "interband_ε2": {"0.5 eV": 80, "0.75 eV": 32, "1 eV": 22, "1.25 eV": 23, "1.5 eV": 23, "2 eV": 21, "3 eV": 5.0, "5 eV": 3.4}, "plasmonic_quality_−ε1/ε2_at_633_nm": 1.2, "colour_CIELAB": {"L*": 93, "a*": -1, "b*": -2, "C*": 2}, "sunlight_absorbed_by_an_opaque_piece_percent": 14, "daylight_through_a_10_nm_film_percent": 16, "width_of_hyperbolic_range_eV": 0.0, "absorption_of_a_small_sphere_in_water_um2_per_um3": {"400 to 700 nm": 6.6, "700 to 1350 nm": 1.8}, "mean_interband_ε2_from_800_to_2500_nm": 30}, "structure": {"cell": {"a": 8.095, "b": 7.763, "c": 11.218}, "sites": [["Au", "8h", 0, 0.0192, 0.25], ["Au", "8i", 0.2502, 0.25, 0.4902], ["In", "4a", 0, 0, 0], ["Ga", "4c", 0.25, 0.25, 0.25], ["Sn", "4b", 0, 0, 0.5], ["Sn", "4d", 0.25, 0.25, 0.75]], "relaxed_in": "r²SCAN", "starting_structure": "a calculated one from the Alexandria database"}, "ground_state": {"method": "r²SCAN", "program": "dft", "energy_above_hull_meV_per_atom": 79, "magnetic_order": "none"}, "notes_on_the_results": {"notes": ["The free electrons' plasma energy is 8.33 eV (8.5 along a, 8.3 along b and 8.2 along c). With the transitions between bands, the lowest plasmon lies at 10.33 eV, where the mean ε₁ rises through zero and ε₂, with the free electrons' part, is 1.1.", "Up to 8 eV, the mean ε₂ of the transitions between bands has a local peak of 3.5 at 5.2 eV. It is already over 1 at 0.3 eV, the lowest energy that is looked at, so no onset is given. A clear window, in which it stays under 1 just above the plasmon, is looked for only where the plasmon lies under 5 eV.", "Between 0.5 and 5 eV, a small sphere of it in water absorbs with its most prominent peak at 4.35 eV, where its cross-section for each volume is 181 μm² per μm³ and ε is −4.0 + 2.5i. The sphere's plasmon needs ε₁ near −3.5 and a small ε₂."]}, "run_times": {"this_property": ["r²SCAN single point with independent-particle optics (16 atoms, 192 k-points, 96-point k-mesh for the optics, 233 bands, k·p interpolation between the k-points): 2.3 min on 16 vCPUs (Intel Xeon)."]}}